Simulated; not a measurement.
{"material": "A free film of monoclinic (P2₁/c) ZrO2 with (100) faces, 6 layers of cations thick, at its crystal's own lattice, with 1 × (H2O taken up) on each face of the cell", "series": ["A free film of ZrO2 with faces that come from the fluorite cube's {100}, 6 layers of cations thick, at its crystal's own lattice, with 1 × (H2O taken up) on each face of the cell. What changes is the phase and its face.", "A free film of monoclinic (P2₁/c) ZrO2 with (100) faces, 6 layers of cations thick, at its crystal's own lattice, with both faces ended alike. What changes is the ending.", "A free film of a compound in the phase monoclinic (P2₁/c) with (100) faces, 6 layers of cations thick, at its crystal's own lattice, with 1 × (H2O taken up) on each face of the cell. What changes is the compound.", "A free film of monoclinic (P2₁/c) ZrO2 with (100) faces, 6 layers of cations thick, at its crystal's own lattice, with n × (H2O taken up) on each face of the cell. What changes is the number n."], "method": "Plane-wave PAW DFT in VASP 6.6.1, with static nuclei and a 600 eV cutoff, on a neutral periodic film of Zr12O26H4 with 14 Å of vacuum and a dipole correction. It was cut from the crystal's r²SCAN+rVV10 structure (indexed on a cell of 5.130, 5.234 and 5.291 Å at 90.0°, 99.1° and 90.0°), with a face of 5.234 × 5.291 Å at 90.0°. Energies are on a 2×2 k-mesh that is shifted off Γ. Levels are on a 2×2 one with Γ, which can miss a band's edge, and so are HSE06's energies, as differences from r²SCAN+rVV10's. One-shot HSE06 is HSE06's energy and levels on r²SCAN+rVV10's orbitals, without self-consistency. There is no vibrational energy, substrate or electrode. The learned potential PET-MAD, with an electrostatic term of ours, relaxed 453 arrangements of a face on 1 cut of the crystal, with the inside held, and then 48 whole films. It also relaxed 1 start made from the forms that like films take at another thickness or strain, in a smaller cell or in a like compound. With steps from PET-MAD, r²SCAN+rVV10 relaxed 3 structures, and this is the lowest that keeps the phase. The others ended +0.09 and +0.10 eV from it. No larger cell was searched, and no other phase unless this film or a like one fell into it. Every atom was free, with no symmetry. The other functionals' values are single points on that structure and on its crystal's. By our own marks, a film keeps its phase if at most a twentieth of its middle layers' bonds break, as few are new, and as vectors they lie within 0.42 Å of the crystal's on average. A bond that moves by over 1.2 Å counts as broken.", "known_errors": ["r²SCAN+rVV10's adsorption energies of water, with no vibrations, against 10 heats measured on oxides' powders: 39% off on average (our mark is 25%), and 10 are too large in size; the changes between them are 59% off (mark 50%), and 26 of 33 go the right way. This missed our marks.", "r²SCAN+rVV10's adsorption energies of water and ammonia, with no vibrations, against 6 from thermal desorption off single faces of TiO2 and MgO: 24% off on average (our mark is 25%), and 5 are too large in size; the changes between them are 40% off (mark 50%), and 6 of 6 go the right way. This met our marks.", "r²SCAN+rVV10's surface energies with water, against 7 measured on powders: 62% off on average (our mark is 25%), and 0 are too large in size; the changes between them are 92% off (mark 50%), and 13 of 17 go the right way. This missed our marks.", "The crystals' ionisation energies in HSE06, one-shot or self-consistent, against 9 from photoemission on oxides and GaN: 7% off on average (our mark is 10%), and 3 are too large in size; the changes between them are 71% off (mark 50%), and 24 of 27 go the right way. This missed our marks.", "A search with twice the effort, from another seed, found a lower form, by over 0.02 J/m², in 3 of 34 films with an ending or moved ions that keep their phase. The largest gain was 0.09 J/m², or 8% of their mean surface energy.", "The records give the forms so found, but a film with no such start may have missed as much.", "With hydrogen on the faces, the levels depend on which of several nearly tied arrangements is lowest. In 33 of our first 94 watered films with several forms, those within 0.1 eV of each other differed by over 0.5 eV in the vacuum's step, and by up to 1.9 eV, or 30% of an ionisation energy.", "In PBEsol, Quantum ESPRESSO's energies for each area differ from VASP's by 1.1% on average, in 82 of our bare films.", "On average over the 319 of our bare ZrO2 films that had both, one-shot HSE06 differs from self-consistent HSE06 by 0.2% in the energy for each area, +0.05 eV (+0.6%) in the ionisation energy and +0.12 eV (+2.4%) in the gap."], "thickness_at_the_crystal's_density_nm": 1.52, "r²SCAN+rVV10_phase": "Of the 40 bonds that its middle has as cut, it has broken 0, and it has made 0 new. As vectors they lie 0.02 Å from the crystal's. The coordination there is 6.7. So it keeps its phase.", "energies": {"about": "The film's energy over that of its crystal and the gases, for the area of its two faces, so it's their mean. The cell takes up 2 H2O, as free molecules at 0 K.", "surface_energy_J_per_m2": {"r²SCAN+rVV10": 0.866, "r²SCAN": 0.725, "PBEsol": 0.637, "LDA": 0.634, "one-shot HSE06": 0.704, "HSE06": 0.701, "spread_as_percent_of_the_main_value": 27}, "the_compound's_usual_phase": "monoclinic (P2₁/c)", "the_film's_energy_over_that_phase's_crystal_and_the_gases_meV_per_cation": {"r²SCAN+rVV10": 249.3, "r²SCAN": 208.8, "PBEsol": 183.4, "LDA": 182.7, "one-shot HSE06": 202.9, "HSE06": 201.9}, "coverage": "3.61 × (H2O taken up) per nm²", "energy_of_the_change_from_the_bare_film_eV": {"for": "each (H2O taken up)", "r²SCAN+rVV10": -1.876, "r²SCAN": -1.739, "PBEsol": -1.66, "LDA": -2.046, "one-shot HSE06": -1.594, "HSE06": -1.597, "methods_agree_on_the_sign": "yes"}}, "r²SCAN+rVV10_stress": {"about": "The film's stress beyond its crystal's, as the mean of its two faces. It's positive where a face would shrink, and x is along the cell's first axis.", "surface_stress_N_per_m": {"xx": 1.01, "yy": -0.07, "xy": 0.01}}, "levels_eV": {"the_top's_vacuum_over_the_bottom's": {"r²SCAN+rVV10": 0.0, "r²SCAN": 0.0, "PBEsol": 0.0, "LDA": 0.0, "HSE06": 0.0}, "about_the_edges": "Against the vacuum beside each face. The film's own edges are its last filled and first empty levels, wherever in the film they lie. The crystal's edges are those of the bulk, placed by the mean potential at the middle layers' cations, so they leave out surface states and confinement.", "the_film's_own_edges": {"r²SCAN+rVV10": {"top": {"ionisation_energy": 6.94, "electron_affinity": 2.67}, "bottom": {"ionisation_energy": 6.94, "electron_affinity": 2.66}, "gap": 4.27}, "one-shot HSE06": {"top": {"ionisation_energy": 7.68, "electron_affinity": 2.23}, "bottom": {"ionisation_energy": 7.67, "electron_affinity": 2.22}, "gap": 5.45}, "HSE06": {"top": {"ionisation_energy": 7.71, "electron_affinity": 2.35}, "bottom": {"ionisation_energy": 7.71, "electron_affinity": 2.35}, "gap": 5.36}}, "the_crystal's_edges": {"r²SCAN+rVV10": {"top": {"ionisation_energy": 6.92, "electron_affinity": 2.77}, "bottom": {"ionisation_energy": 6.91, "electron_affinity": 2.77}, "gap": 4.14}, "one-shot HSE06": {"top": {"ionisation_energy": 7.65, "electron_affinity": 2.33}, "bottom": {"ionisation_energy": 7.65, "electron_affinity": 2.33}, "gap": 5.32}, "HSE06": {"top": {"ionisation_energy": 7.69, "electron_affinity": 2.46}, "bottom": {"ionisation_energy": 7.68, "electron_affinity": 2.46}, "gap": 5.22}}, "change_in_the_crystal's_ionisation_energy_from_the_bare_film_as_the_faces'_mean": {"r²SCAN+rVV10": -0.87, "one-shot HSE06": -0.86, "HSE06": -0.83, "methods_agree_on_the_sign": "yes"}}, "r²SCAN+rVV10_structure": {"about": "Coordinations are Hoppe's effective ones, with their weighted bond lengths. An anion's charge is Bader's, with its hydrogens'. A face's anions are those down to 1.2 Å under its outer layer of cations.", "space_group_within_0.05_A": "P2_1", "its_cut_leaves_two_like_faces": true, "the_crystal": {"coordination": 6.7, "bond_A": 2.143, "bader_charge_e": 2.67, "anions": ["4 O on 3 cations at 2.10 Å, -1.31 e", "4 O on 4 cations at 2.21 Å, -1.36 e"]}, "layers_of_cations_from_the_top": {"coordination": [5.9, 6.7, 6.7, 6.7, 6.7, 5.9], "bond_A": [2.12, 2.142, 2.143, 2.143, 2.142, 2.12], "bader_charge_e": [2.64, 2.67, 2.67, 2.67, 2.67, 2.64]}, "spacings_between_them_A": [2.269, 2.806, 2.262, 2.807, 2.269], "their_changes_from_the_crystal's_percent": [0.3, 0.2, -0.1, 0.2, 0.3], "each_face's_anions_and_any_foreign_ones_inside": {"top": ["1 O on 2 cations at 1.98 Å, -1.22 e", "2 O on 4 cations at 2.23 Å, -1.37 e", "1 OH on 1 cation at 2.05 Å, -0.66 e", "1 OH on 2 cations at 2.12 Å, -0.66 e"], "bottom": ["1 O on 2 cations at 1.98 Å, -1.22 e", "2 O on 4 cations at 2.23 Å, -1.37 e", "1 OH on 1 cation at 2.05 Å, -0.66 e", "1 OH on 2 cations at 2.12 Å, -0.67 e"]}, "cell_A": [[5.234, 0.0, 0.0], [0.0, 5.291, 0.0], [0.0, 0.0, 31.5]], "fractional_positions": {"H": "0.1493 0.7921 0.7770; 0.4947 0.6409 0.7438; 0.9944 0.1575 0.2563; 0.6493 0.0067 0.2230", "O": "0.2000 0.7209 0.7502; 0.6467 0.5541 0.7311; 0.7815 0.0487 0.7302; 0.2528 0.0032 0.6706; 0.2404 0.5016 0.6695; 0.7598 0.4777 0.6533; 0.7418 0.9805 0.6501; 0.3448 0.3940 0.5923; 0.1613 0.8971 0.5923; 0.6599 0.7430 0.5689; 0.8449 0.2466 0.5684; 0.2429 0.6609 0.5085; 0.2597 0.1604 0.5084; 0.7596 0.6378 0.4916; 0.7429 0.1373 0.4916; 0.3447 0.5517 0.4316; 0.1599 0.0551 0.4312; 0.6615 0.9008 0.4078; 0.8449 0.4040 0.4077; 0.2419 0.8178 0.3500; 0.2598 0.3206 0.3468; 0.7404 0.2966 0.3306; 0.7528 0.7951 0.3295; 0.2815 0.7495 0.2699; 0.1466 0.2442 0.2689; 0.6998 0.0780 0.2498", "Zr": "0.9470 0.7546 0.7010; 0.5512 0.2367 0.6931; 0.4534 0.7333 0.6252; 0.0439 0.2378 0.6249; 0.9580 0.9042 0.5361; 0.5441 0.4048 0.5358; 0.0441 0.3934 0.4643; 0.4580 0.8940 0.4640; 0.5439 0.5605 0.3752; 0.9534 0.0648 0.3749; 0.0512 0.5613 0.3070; 0.4470 0.0437 0.2990"}}, "run_times": ["a crystal's r²SCAN+rVV10 relaxation in VASP, with steps from PET-MAD (12 atoms): 274 s on 16 vCPUs (AMD EPYC).", "a search of the faces with the learned potential PET-MAD, 5 runs (36 to 42 atoms): 123 to 289 s each on 16 vCPUs (AMD EPYC, Intel Xeon).", "a film's r²SCAN+rVV10 relaxation in VASP, with steps from PET-MAD, 5 runs (36 to 42 atoms): 450 to 1,826 s each on 16 vCPUs (AMD EPYC, Intel Xeon).", "relaxations with the learned potential PET-MAD, 3 runs (36 to 42 atoms): 18 to 32 s each on 8 vCPUs (AMD EPYC).", "a film's single points in VASP, in r²SCAN+rVV10, r²SCAN, PBEsol and the LDA, with Bader's charges by critic2, 2 runs (36 to 42 atoms): 609 to 756 s each on 16 vCPUs (AMD EPYC).", "a film's one-shot HSE06 single point in VASP, after one in r²SCAN+rVV10, 2 runs (36 to 42 atoms): 437 to 449 s each on 16 vCPUs (AMD EPYC, Intel Xeon).", "a film's HSE06 single point in VASP, after one in r²SCAN+rVV10, 2 runs (36 to 42 atoms): 2,241 to 2,737 s each on 32 vCPUs (AMD EPYC, Intel Xeon).", "a crystal's single points in VASP, in r²SCAN+rVV10, r²SCAN, PBEsol and the LDA, with Bader's charges by critic2 (12 atoms): 187 s on 8 vCPUs (AMD EPYC).", "a crystal's one-shot HSE06 single point in VASP, after one in r²SCAN+rVV10, 2 runs (12 atoms): 177 to 197 s each on 8 vCPUs (AMD EPYC).", "a crystal's HSE06 single point in VASP, after one in r²SCAN+rVV10 (12 atoms): 854 s on 16 vCPUs (AMD EPYC).", "a crystal's single points in VASP, in r²SCAN+rVV10, r²SCAN, PBEsol and the LDA, with Bader's charges by critic2 (12 atoms): 179 s on 16 vCPUs (AMD EPYC).", "a crystal's HSE06 single point in VASP, after one in r²SCAN+rVV10 (12 atoms): 1,148 s on 32 vCPUs (AMD EPYC).", "a molecule's r²SCAN+rVV10 relaxation in VASP, and its single points in the other functionals (3 atoms): 457 s on 16 vCPUs (AMD EPYC)."]}